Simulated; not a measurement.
{"formula": "Sc4Pd3Cu", "space_group": "P4/mmm", "property": "surface energy and work function", "of": {"face": "(1 0 0)", "termination": "half a plane of Sc, with Pd3Cu at 1.64 Å beneath it as cut"}, "method": {"name": "r²SCAN on a slab", "program": "dft", "known_error": "In our r²SCAN tests, work functions were 0.2 eV too low on average and up to 0.7 (37 faces of 16 crystals), and five elements' mean surface energies within 21% of measurement; compounds' are untested."}, "notes": ["The surface stress is rough: in our test on one face of a metal, it went from 0.8 to 1.9 N/m with the mesh and the thickness.", "The cut leaves half of one plane on each side, and a face that ends in a whole plane can have very different values.", "The cut breaks 28.0 Sc–Pd (2.83 to 2.87 Å), 14.0 Sc–Sc (3.17 to 3.29 Å), 9.3 Sc–Cu (2.82 Å), 7.0 Pd–Pd (3.29 Å) and 2.3 Cu–Cu (3.29 Å) bonds per nm², for the two new faces together.", "The slab is bare and stoichiometric. A learned potential (PET-OMat) chose its cut and starting positions, from which r²SCAN relaxed it. A reconstruction may have been missed, and no other thickness was tried."], "structure": {"cell": {"a": 3.291, "c": 13.032}, "sites": [["Sc", "2g", 0, 0, 0.126], ["Sc", "2g", 0, 0, 0.3782], ["Pd", "1c", 0.5, 0.5, 0], ["Pd", "2h", 0.5, 0.5, 0.2494], ["Cu", "1d", 0.5, 0.5, 0.5]], "relaxed_in": "r²SCAN", "starting_structure": "a calculated one from the Alexandria database", "slab": {"atoms": 32, "thickness_A": 13.2, "surface_cell": {"a": 3.29, "b": 13.03, "gamma": 90.0}}}, "values": {"surface_energy_J_per_m2": 1.82, "work_function_eV": 3.17, "tensile_surface_stress_averaged_over_directions_N_per_m": 0.4, "outer_atoms_move_out_from_slab_middle_A": {"Sc": -0.2}}, "ground_state": {"method": "r²SCAN", "program": "dft", "energy_above_hull_meV_per_atom": 0, "magnetic_order": "none"}, "notes_on_the_results": {"notes": ["Another cut of this face gives 1.69 J/m², as the mean of its two sides.", "Another cut of this face gives 1.8 J/m², as the mean of its two sides."]}, "run_times": {"this_property": ["The learned potential PET-OMat, first guess at the structure, which DFT may not use (8 atoms): 10 s on 4 vCPUs (AMD EPYC).", "The learned potential PET-OMat, screening and relaxations of candidate slabs, 4 runs (at most 112 atoms): from 35 s (1 face) to 3.5 min (15 faces) on 16 vCPUs (AMD EPYC), summing to 5.6 min.", "r²SCAN relaxation in a fixed cell (40 atoms, 24 k-points, cell with vacuum, 4 steps): 2.4 min on 4 vCPUs (Intel Xeon Platinum 8488C).", "r²SCAN single point, 2 runs: 48 s (8 atoms, 1,680 k-points) and 6.1 min (40 atoms, 60 k-points, cell with vacuum) on 4 vCPUs.", "r²SCAN relaxation in a fixed cell, 2 runs (8 atoms, 121 k-points, cell with vacuum): 33 s (4 steps) and 44 s (6 steps) on 4 vCPUs (Intel Xeon).", "r²SCAN relaxation in a fixed cell, 3 runs (32 atoms, 33 k-points, cell with vacuum, 4 steps): 44 to 68 s each on 16 vCPUs (Intel Xeon), summing to 2.6 min.", "r²SCAN single point, 4 runs (8 atoms): from 35 s (1,445 k-points) to 73 s (1,700 k-points) on 4 vCPUs (Intel Xeon), summing to 3.3 min.", "r²SCAN single point, 3 runs (32 atoms, 85 k-points, cell with vacuum): 92 s to 3.0 min each on 16 vCPUs (Intel Xeon), summing to 6.1 min.", "Together these used 4.7 vCPU-hours.", "These runs were for 6 cuts of its faces together."]}}